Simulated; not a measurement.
{"formula": "Zr4PSe5", "space_group": "C2/m", "property": "surface energy and work function", "of": {"face": "(1 0 0)", "termination": "2 Se, with Zr at 0.14 Å beneath it as cut"}, "method": {"name": "r²SCAN on a slab", "program": "dft", "known_error": "In our r²SCAN tests, work functions were 0.2 eV too low on average and up to 0.7 (37 faces of 16 crystals), and five elements' mean surface energies within 21% of measurement; compounds' are untested."}, "notes": ["The surface stress is rough: in our test on one face of a metal, it went from 0.8 to 1.9 N/m with the mesh and the thickness.", "The cut breaks 7.0 Zr–Se (2.77 Å) bonds per nm², for the two new faces together.", "The slab is bare and stoichiometric. A learned potential (PET-OMat) chose its cut and starting positions, from which r²SCAN relaxed it. A reconstruction may have been missed, and no other thickness was tried."], "caution": "Some of these results are doubtful; see the notes after them.", "structure": {"cell": {"a": 16.545, "b": 3.764, "c": 7.622, "beta": 102.28}, "sites": [["Zr", "4i", 0.1591, 0, 0.0794], ["Zr", "4i", 0.4993, 0, 0.7658], ["P", "2a", 0, 0, 0], ["Se", "2c", 0, 0, 0.5], ["Se", "4i", 0.3301, 0, 0.177], ["Se", "4i", 0.3341, 0, 0.6689]], "relaxed_in": "r²SCAN", "starting_structure": "a calculated one from the Alexandria database", "slab": {"atoms": 20, "thickness_A": 16.2, "surface_cell": {"a": 3.76, "b": 7.62, "gamma": 90.0}}}, "values": {"surface_energy_J_per_m2": 0.37, "work_function_eV": 4.63, "tensile_surface_stress_averaged_over_directions_N_per_m": 0.3, "outer_atoms_move_out_from_slab_middle_A": {"Se": 0.07}}, "ground_state": {"method": "r²SCAN", "program": "dft", "energy_above_hull_meV_per_atom": 32, "magnetic_order": "none"}, "notes_on_the_results": {"notes": ["The atoms of so soft a crystal can stay where the learned potential left them, with forces under the limit, so the outer atoms' moves are unsure."]}, "run_times": {"this_property": ["The learned potential PET-OMat, first guess at the structure, which DFT may not use (10 atoms): 10 s on 4 vCPUs (AMD EPYC).", "The learned potential PET-OMat, screening and relaxations of candidate slabs, 3 runs (at most 112 atoms): from 77 s (1 face) to 4.2 min (17 faces) on 16 vCPUs (Intel Xeon), summing to 7.8 min.", "r²SCAN relaxation in a fixed cell, 3 runs (cell with vacuum): from 68 s (20 atoms, 50 k-points, 4 steps) to 1.8 min (30 atoms, 30 k-points, 5 steps) on 16 vCPUs (Intel Xeon), summing to 4.3 min.", "r²SCAN single point, 6 runs: from 28 s (10 atoms, 1,080 k-points) to 2.1 min (20 atoms, 504 k-points) on 16 vCPUs, summing to 6.9 min.", "r²SCAN single point with band energies (40 atoms, 56 k-points, bands at 20 k-points, cell with vacuum): 3.5 min on 16 vCPUs (Intel Xeon).", "Together these used 6.0 vCPU-hours.", "These runs were for 3 cuts of its faces together."]}}